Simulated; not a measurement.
{"formula": "LaIrAuSn2", "space_group": "P2_1/m", "property": "Mössbauer parameters", "of": {"nucleus": "193Ir"}, "method": {"name": "r²SCAN", "program": "dft", "known_error": "These runs use's own PAW data, which differ from the ground state's."}, "notes": ["Spin–orbit coupling is left out, which can move the gradients at and beside Ir, Au and Sn. In our tests it moved some heavy elements' by next to nothing, and Bi's in Bi₂Se₃ by over half."], "structure": {"cell": {"a": 4.653, "b": 4.624, "c": 10.762, "beta": 90.7}, "sites": [["La", "2e", 0.2342, 0.25, 0.2536], ["Ir", "2e", 0.2506, 0.25, 0.6216], ["Au", "2e", 0.7824, 0.25, -0.0007], ["Sn", "2e", 0.2803, 0.25, 0.8597], ["Sn", "2e", 0.7476, 0.25, 0.5009]], "relaxed_in": "r²SCAN", "starting_structure": "a calculated one from the Open Quantum Materials Database"}, "values": {"sites": {"Ir": {"isomer_shift_mm_per_s": 0.11, "quadrupole_splitting_mm_per_s": 0.14, "Vzz_1e21_V_per_m2": 0.87, "asymmetry": 0.31, "Vzz_axis": "at 36° to its shortest bond (to Sn)"}}}, "ground_state": {"method": "r²SCAN", "program": "dft", "energy_above_hull_meV_per_atom": 0, "magnetic_order": "none"}, "notes_on_the_results": {"notes": ["The parameters are for atoms at rest. Velocities are for the γ ray of 73 keV. The splitting has the sign of eQVzz, for the ground level's tabulated quadrupole moment Q of +751 mb (Stone, IAEA, INDC(NDS)-0833, 2021).", "At Ir, a coarser mesh of k-points changes the quadrupole splitting by 0.03 mm/s.", "By Löwdin's projections in the DFT code, Ir's d orbitals hold 8.25 electrons, and dxy + dx²−y² − (dxz + dyz)/2 − dz² is −0.02, with z along the axis of Vzz. These counts move charge from anions to cations, so they compare only between sites with like neighbours, and to about 0.03 electron. A positive imbalance makes Vzz more positive, but uneven p orbitals, which aren't counted, often outweigh it.", "The isomer shift is against Ir metal, from the density at the nucleus by a straight line that is fitted to the measured shifts of 7 sites. So few sites make the known error itself unsure, and five of them are complex ions, which we calculated in salts of our own choice."]}, "run_times": {"this_property": ["r²SCAN single point with electric field gradients (10 atoms, 1,690 k-points): 49 s on 16 vCPUs (Intel Xeon).", "r²SCAN single point with electric field gradients on a coarser k-mesh as a check (10 atoms, 784 k-points): 1.9 min on 4 vCPUs (Intel Xeon).", "r²SCAN single point (10 atoms, 384 k-points): 17 s on 16 vCPUs (AMD EPYC).", "Together these used 25 vCPU-minutes."]}}